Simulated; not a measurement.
{"formula": "CaNi2O3(O2)", "space_group": "Pmmn", "property": "orbital make-up of the electronic states", "method": {"name": "r²SCAN+U (U = 2.4 eV on Ni), with Löwdin's projections of the states", "program": "our DFT code", "known_error": "In our tests on eleven compounds of Cr to Ni, VASP's U, which acts on other orbitals than our DFT code's, gave the d states 1 to 9 points more of the valence edge, in one made the lowest empty state another band's, and moved the d states' centre up by up to 0.4 eV and the anion's p down by up to 0.6 in the five where those were compared, while another choice of orbitals often changes a share by 10 to 60% of itself."}, "notes": ["Our DFT code projects the states on free atoms' orbitals, made orthogonal by Löwdin's method, and our own script averages over energy, so counts and shares are approximate.", "A shell's centre is the mean energy of the middle 80% of its filled states, over all its element's atoms, and its marks are the means around their 10% and 90% points. Its count includes its share of the bonds, so a formally empty shell has one too.", "What a shell has below the lowest energy that is counted, as in the 2s bands of N, O and F, is left out, so its count can be short.", "Energies are from the valence-band top, and states are counted down to −12 eV. A shell may have gaps between its marks, so its centre is a mean and needn't be a level. Weight in a distant band can pull a mark far out, and the centre too.", "The U lowers the filled states of the shell that it acts on and raises the empty ones, so these figures depend on its size.", "The shares of the highest filled and the lowest empty state are means over any states that are degenerate with them. Those within 0.3 eV can differ, since a flatter band nearby can outweigh that state.", "The rest of the states lies in shells that aren't named, such as most elements' outer s, or in no orbital, as between the atoms. Most metals' empty p shells aren't projected on, so their neighbours' counts and shares take in part of that weight.", "The empty d shell of Ca is projected on for the shares, and not for the counts.", "The d shell of Ca is wide enough to take in part of the neighbours' states, so its weight in the filled states can be too high.", "The remaining notes are on the crystal's structure and ground state.", "In our tests on oxides, the gap in r²SCAN with a U missed measured ones by 0.5 eV on average, and was about as often too wide as too narrow.", "r²SCAN+U can choose the wrong magnetic order, or give one to a crystal that really has none.", "With a U, an order of the d orbitals can distort a crystal far more than it really does."], "caution": "The crystal's structure or ground state is in some doubt; see the notes after the results.", "structure": {"origin_choice": 2, "cell": {"a": 3.633, "b": 10.411, "c": 5.434}, "sites": [["Ca", "2a", 0.25, 0.25, 0.0583], ["Ni", "4e", 0.25, 0.6002, 0.5134], ["O", "2b", 0.25, 0.75, 0.6811], ["O", "4e", 0.25, 0.068, 0.3955], ["O", "4e", 0.25, 0.6792, 0.1881]], "relaxed_in": "r²SCAN+U (U = 2.4 eV on Ni)", "starting_structure": "a calculated one from the Alexandria database"}, "values": {"filled_shells": {"Ni 3d": {"electrons_per_atom": 8.0, "centre_eV": -3.7, "lower_mark_eV": -6.0, "upper_mark_eV": -1.3}, "O 2p": {"electrons_per_atom": 4.9, "centre_eV": -3.44, "lower_mark_eV": -6.3, "upper_mark_eV": -0.7}}, "shares_within_0.3_eV_of_the_valence_band_top_percent": {"O 2p": 78, "Ni 3d": 17, "Ca 3d": 4, "the rest": 1}, "shares_within_0.3_eV_of_the_conduction_band_bottom_percent": {"Ni 3d": 49, "O 2p": 41, "Ca 3d": 2, "the rest": 7}, "shares_of_the_highest_filled_state_percent": {"O 2p": 77, "Ni 3d": 20, "Ca 3d": 3, "the rest": 1}, "shares_of_the_lowest_empty_state_percent": {"Ni 3d": 52, "O 2p": 38, "Ca 3d": 1, "the rest": 9}}, "ground_state": {"method": "r²SCAN+U", "program": "our DFT code", "energy_above_hull_meV_per_atom": 124, "magnetic_order": "antiferromagnetic"}, "notes_on_the_results": {"notes": ["The remaining notes are on the crystal's structure and ground state.", "The crystal's relaxation began in space group Cmcm with 16 atoms in the primitive cell, and didn't keep that symmetry.", "The electrons with a U may settle in several states, and this is the lowest that a search found in this cell."]}, "run_times": {"this_property": ["Our DFT code, r²SCAN+U single point with density of states, 2 runs (32 atoms, 75 k-points, 486-point k-mesh for the density of states, spin-polarised): 2.8 to 5.2 min each on 16 vCPUs (AMD EPYC).", "Of these, the runs added for the analysis of the shells (methods run: r²SCAN+U) used 83 vCPU-minutes.", "Of these, the runs added for the analysis of the band edges (methods run: r²SCAN+U) used 45 vCPU-minutes.", "A calculation may also rest on runs that weren't added for it."]}}